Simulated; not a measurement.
{"formula": "MgCd3Te4", "space_group": "Amm2", "property": "Pockels effect", "method": {"name": "r²SCAN perturbation theory for χ⁽²⁾, the Raman tensors and the Born charges, and r²SCAN+rVV10 finite displacements for the vibrations at Γ, in a clamped cell at 0 K and at low optical frequency", "program": "The DFT code, with our own scripts for combining those by Veithen, Gonze and Ghosez's formula", "known_error": "In our tests on ten bulk crystals with gaps over 1.5 eV in r²SCAN, a main entry was typically 16% from the measured one and 0.6 to 1.3 times it, but three or four times off against films of AlN and GaN, and other entries were rougher."}, "notes": ["r is in Voigt's notation, with x, y and z along a, b and c. Symmetry gives the entries that aren't listed, and all change sign in the inverted crystal.", "Each largest value is over all polarisations of the light and directions of the field. The field's sense, which isn't given, is the one that makes r positive, and its parts' signs follow that.", "A field E changes the refractive index n by −n³rE/2.", "The values leave out spin–orbit coupling.", "The remaining notes are on the crystal's structure and ground state.", "The gap in r²SCAN+rVV10 is typically 20 to 30% too narrow, by our tests.", "With spin–orbit coupling a gap in r²SCAN+rVV10 is usually too narrow, so it needn't be nearer the real one than the gap without."], "values": {"largest_r_pm_per_V": 5.44, "largest_n3r_pm_per_V": 95.1, "largest_n3r_over_the_permittivity_along_the_field_pm_per_V": 10.0, "of_the_largest_r": {"light_polarised": "at θ = 55° from z and φ = 0° from x", "field": "at θ = 55° from z and φ = 0° from x", "electrons_part_pm_per_V": 4.61, "ions_part_pm_per_V": 0.83, "clamped_permittivity_along_the_field": 9.51, "vibrations_that_give_most": [{"frequency_cm-1": 141, "part_pm_per_V": 0.28, "kinetic_energy": "51% on Cd and 49% on Te"}, {"frequency_cm-1": 41, "part_pm_per_V": 0.27, "kinetic_energy": "67% on Te, 21% on Cd and 12% on Mg"}, {"frequency_cm-1": 141, "part_pm_per_V": 0.15, "kinetic_energy": "50% on Cd and 50% on Te"}]}, "r_pm_per_V": {"r51": -4.73, "r13": -4.69, "r42": 4.52, "r23": 4.42, "r33": -0.01}, "electrons_parts_pm_per_V": {"r51": -4.02, "r13": -3.99, "r42": 3.84, "r23": 3.84, "r33": 0.1}, "ions_parts_pm_per_V": {"r51": -0.71, "r13": -0.69, "r42": 0.69, "r23": 0.58, "r33": -0.11}, "refractive_indices_for_light_polarised": {"along a": 2.597, "along b": 2.589, "along c": 2.589}}, "structure": {"cell": {"a": 4.596, "b": 9.184, "c": 12.992}, "sites": [["Mg", "2a", 0, 0, 0], ["Cd", "2a", 0, 0, 0.498], ["Cd", "4e", 0.5, 0.2488, 0.249], ["Te", "2b", 0.5, 0, 0.1212], ["Te", "2b", 0.5, 0, 0.6239], ["Te", "4d", 0, 0.247, 0.8752]], "relaxed_in": "r²SCAN+rVV10", "starting_structure": "a calculated one, made by putting other elements into a structure from the Materials Project or the Crystallography Open Database and relaxing it with the learned potential PET-OMat"}, "ground_state": {"method": "r²SCAN+rVV10", "program": "dft", "energy_above_hull_meV_per_atom": 2, "magnetic_order": "none"}, "notes_on_the_results": {"notes": ["The electrons' response keeps r²SCAN's own gap, which is about 1.6 eV on its k-mesh, though a mesh can miss the band edges. The cell is clamped, as above its acoustic resonances, so the part that a piezoelectric strain adds is left out.", "The product n³r is largest for about the same light and field as r.", "The ratio of n³r to the clamped permittivity along the field is largest for about the same light and field as r."]}, "run_times": {"this_property": ["r²SCAN DFPT Raman tensors and χ⁽²⁾ with their ground state (8 atoms, 45 k-points, 360-point k-mesh for the density and further k-points of its own for the field's response): 10 min on 16 vCPUs (AMD EPYC).", "r²SCAN+rVV10 finite-difference Γ-point phonons with their ground state (8 atoms, 54 k-points): 58 s on 16 vCPUs (AMD EPYC).", "r²SCAN DFPT permittivity and Born charges with their ground state (8 atoms, 54 k-points, 250-point k-mesh for the density and further k-points of its own for the field's response): 83 s on 16 vCPUs (AMD EPYC).", "Together these used 3.4 vCPU-hours."]}}